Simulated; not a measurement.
{"material": "amorphous SiO₂/largely crystalline HfO₂ with an oxide layer of 75% Y and 25% Mg", "family": "dipole layers between amorphous silica and largely crystalline hafnia", "design": {"dopant": "Mg", "codopant": "Y", "share": 75}, "added_cations_1e14_per_cm2": {"Mg": 1.81, "Y": 5.44}, "method": "Learned potentials made this structure. NEP89 quenched the two films, and PET-MAD relaxed them, and then, with every mass set to 25 u, melted the middle of the stack at 5000 K, held it at 3200 K for 4.5 ps, cooled it to 1400 K in 9 ps and then to 100 K, and relaxed it. r²SCAN at 500 eV (PAW, Γ point, dipole correction) then relaxed it for up to 12 steps, towards 0.12 eV/Å. Atoms tagged 0 stayed where the potentials put them, and those tagged 2 moved as one body. The undoped stacks' and crystalline oxides' values were calculated beforehand in the DFT code, with the same PAW files. A threshold shift is the vacuum step of a blank, which is the same stack with a layer of HfO₂, less this stack's.", "check_against_measurements": "This method missed its check: for six elements, differences between mean shifts were 0.32 V off, where 0.25 was allowed and predicting no change gives 0.44. That supports a large change's direction, and not its size. The other quantities are unchecked. Measured with Y alone, in other stacks: −0.14 V for 0.1 nm of its oxide, and −0.22 V for 0.7 nm (Zheng et al., IEEE Transactions on Electron Devices, 2022).", "limits": "There is no silicon channel, gate metal or fixed charge, and the layer was put at the interface by hand. The potentials have no explicit long-range electrostatics. PET-MAD's energies favour large dipoles more than r²SCAN's do, so it probably exaggerates differences between layers. The slab's free faces can set its gap. The melt's height is fixed by an assumed volume for each oxide, which the added thickness mostly repeats.", "note": "This is one small glass. Its step scatters from glass to glass by 0.6 to 1.2 V, depending on the layer, so only the mean of many is a prediction. A state's shares are as the DFT code divides it among the atoms, and another division would give other shares.", "zero_of_the_shifts": "The blank only adds HfO₂ to HfO₂, which should shift nothing, yet its vacuum step lies 0.26 ± 0.05 V from that of the stack with no layer, for an unknown cause. So the zero of these shifts is unsure by about that much, and those from the blank were mostly more negative than the measured ones.", "threshold_shift_of_all_cells_V": {"mean": -0.417, "standard_error": 0.074, "cells": 127, "mean_from_the_stack_with_no_layer": -0.151}, "r2SCAN": {"vacuum_step_hafnia_less_silica_eV": -0.318, "slab_gap_eV": 3.992, "highest_filled_state_shares": {"O": 0.95, "Si": 0.0, "Hf": 0.05, "Mg": 0.0, "Y": 0.0}, "lowest_empty_state_shares": {"O": 0.63, "Si": 0.12, "Hf": 0.13, "Mg": 0.02, "Y": 0.1}, "threshold_shift_V": -1.275, "largest_force_left_eV_per_angstrom": 0.1, "dopants": {"Mg": {"effective_coordination_number": 3.36, "oxygen_bond_angstrom": 1.924, "share_of_its_oxygens_on_Si": 0.43, "share_of_its_oxygens_on_Hf": 0.57}, "Y": {"effective_coordination_number": 5.53, "oxygen_bond_angstrom": 2.282, "share_of_its_oxygens_on_Si": 0.32, "share_of_its_oxygens_on_Hf": 0.68}}, "Si_O_Si_bridges": 43, "oxygens_on_one_Si": 10, "O_O_bonds": 0}, "structure_from_the_learned_potentials": {"cell_angstrom": [10.5, 10.5, 29.0], "elements": "O O O Si O Si O Si O O O Si Si O Si O Si O O Si O O O Si Si O O O Si Si O Si O Si O Si O Si O Si O O Si O Si O O O O Si O O O O O O O O O O Si O Si O Si O O O O O Si O O O O O Hf O Hf Hf Hf Hf O O O O Hf O O Hf O O Hf O O Hf O O Hf O O O Hf O O O O Hf O Hf Hf O O O Hf O Hf O Hf O Hf O O Hf O O O O O O O O O O Hf Hf O Hf O Hf O O Hf O Mg O O Mg O Y Y Y O O Y O Y O Y O O O O", "tags": "0001011001011100000101101101110001101010100110110100101011000011010100011111211122112121222222122211211121212212221112121112222121121121221221121111111111111111111", "positions_angstrom": [[5.747, 2.725, 7.672], [1.735, 3.892, 5.704], [0.318, 4.396, 7.85], [6.47, 2.84, 9.138], [6.294, 5.914, 7.533], [5.198, 1.994, 11.878], [1.705, 3.922, 10.035], [0.259, 4.372, 6.223], [9.318, 0.576, 5.442], [0.551, 6.822, 12.336], [5.131, 6.697, 5.437], [0.608, 8.5, 12.195], [0.781, 4.97, 9.316], [0.861, 1.897, 12.403], [8.843, 1.992, 6.102], [10.344, 5.91, 5.82], [7.461, 5.685, 8.635], [9.013, 8.357, 6.082], [1.593, 8.544, 7.806], [6.381, 9.668, 11.006], [6.5, 4.325, 5.482], [5.807, 9.136, 9.607], [9.771, 9.076, 12.94], [5.953, 2.95, 6.083], [1.694, 8.012, 9.373], [6.017, 5.882, 12.609], [3.918, 0.04, 8.669], [9.978, 5.317, 10.294], [9.955, 5.702, 11.872], [4.32, 8.981, 8.963], [9.634, 3.344, 5.612], [9.035, 6.769, 6.284], [1.346, 0.962, 8.475], [5.512, 6.088, 14.178], [1.044, 0.438, 15.561], [6.416, 5.857, 5.903], [0.746, 8.681, 10.547], [2.049, 9.017, 6.324], [7.409, 1.568, 9.525], [10.226, 0.905, 8.505], [7.011, 6.406, 10.041], [4.352, 7.884, 7.775], [3.193, 3.701, 6.432], [1.502, 6.432, 9.191], [7.021, 6.682, 11.636], [0.735, 9.336, 5.466], [3.188, 8.388, 9.954], [6.045, 2.577, 13.092], [9.304, 1.963, 7.671], [10.015, 2.679, 12.767], [8.743, 6.346, 7.857], [9.842, 10.011, 7.779], [10.152, 4.325, 12.734], [4.4, 3.028, 5.519], [7.898, 10.263, 11.225], [3.531, 5.275, 6.913], [5.433, 2.801, 10.411], [6.086, 7.591, 14.65], [7.236, 1.981, 5.767], [2.794, 10.474, 6.431], [9.833, 9.723, 6.178], [7.792, 6.409, 5.329], [8.464, 1.199, 10.685], [8.709, 2.301, 11.824], [3.943, 6.858, 6.539], [9.917, 0.952, 10.062], [7.516, 4.09, 8.952], [1.73, 9.128, 13.215], [2.828, 7.73, 5.726], [3.059, 2.506, 7.554], [2.815, 0.906, 7.784], [5.49, 0.321, 11.687], [0.976, 8.771, 17.308], [9.501, 2.212, 14.236], [0.757, 6.097, 18.531], [2.282, 8.242, 19.952], [0.454, 5.596, 23.241], [3.911, 5.821, 14.139], [7.178, 7.472, 16.422], [10.131, 5.503, 16.842], [2.204, 8.26, 22.136], [7.452, 5.596, 23.241], [1.926, 3.065, 14.788], [8.757, 8.213, 15.315], [7.454, 6.848, 21.657], [2.031, 0.745, 18.765], [9.203, 8.259, 22.139], [5.586, 2.704, 20.018], [7.451, 4.124, 21.853], [5.7, 3.009, 22.143], [0.452, 9.375, 21.853], [9.201, 4.448, 23.668], [7.454, 0.344, 23.247], [7.451, 1.598, 21.665], [7.195, 0.583, 14.978], [0.453, 0.343, 23.247], [5.707, 9.697, 23.668], [2.203, 4.446, 23.671], [2.319, 4.536, 18.555], [2.044, 3.026, 19.973], [7.455, 9.377, 21.85], [6.629, 2.712, 17.083], [7.364, 6.6, 19.462], [7.159, 9.068, 17.456], [5.698, 1.64, 23.619], [5.909, 8.035, 20.027], [2.201, 6.888, 23.609], [0.477, 8.114, 19.122], [5.702, 6.891, 23.611], [3.951, 5.596, 23.239], [0.196, 2.401, 15.945], [3.949, 4.123, 21.851], [9.201, 9.695, 23.671], [9.204, 1.638, 23.619], [2.785, 10.093, 17.23], [7.115, 4.702, 19.09], [2.372, 5.022, 15.122], [2.2, 1.636, 23.622], [0.232, 1.377, 19.455], [5.7, 4.45, 23.665], [3.795, 1.776, 19.492], [3.836, 5.603, 19.221], [5.928, 6.699, 17.896], [2.2, 3.006, 22.146], [0.452, 6.848, 21.656], [3.953, 6.849, 21.656], [2.205, 9.694, 23.666], [10.034, 1.753, 17.643], [9.205, 6.889, 23.613], [8.979, 7.857, 19.869], [4.437, 0.268, 18.395], [0.452, 1.596, 21.664], [3.744, 3.106, 18.04], [3.323, 5.224, 16.747], [9.201, 3.008, 22.145], [4.126, 7.531, 19.215], [3.95, 1.597, 21.664], [5.705, 8.26, 22.137], [9.265, 2.785, 20.02], [3.955, 0.343, 23.246], [3.957, 9.376, 21.853], [10.053, 10.042, 19.412], [7.428, 2.622, 19.207], [0.453, 4.123, 21.854], [2.107, 2.469, 11.059], [6.621, 8.296, 11.91], [8.556, 6.518, 17.604], [8.106, 9.626, 19.212], [3.818, 0.314, 15.682], [0.378, 8.722, 15.149], [6.098, 0.452, 16.928], [7.348, 2.864, 14.883], [9.184, 3.983, 15.998], [3.598, 1.95, 12.152], [5.377, 4.565, 17.498], [3.684, 8.37, 17.508], [2.521, 0.938, 13.974], [6.233, 5.09, 15.288], [7.766, 9.384, 13.773], [8.509, 6.391, 12.191], [1.032, 3.998, 17.022], [7.294, 0.76, 18.773], [0.786, 6.322, 15.406]]}, "structure_after_r2SCAN": {"cell_angstrom": [10.5, 10.5, 29.0], "elements": "O O O Si O Si O Si O O O Si Si O Si O Si O O Si O O O Si Si O O O Si Si O Si O Si O Si O Si O Si O O Si O Si O O O O Si O O O O O O O O O O Si O Si O Si O O O O O Si O O O O O Hf O Hf Hf Hf Hf O O O O Hf O O Hf O O Hf O O Hf O O Hf O O O Hf O O O O Hf O Hf Hf O O O Hf O Hf O Hf O Hf O O Hf O O O O O O O O O O Hf Hf O Hf O Hf O O Hf O Mg O O Mg O Y Y Y O O Y O Y O Y O O O O", "tags": "0001011001011100000101101101110001101010100110110100101011000011010100011111211122112121222222122211211121212212221112121112222121121121221221121111111111111111111", "positions_angstrom": [[5.747, 2.725, 7.672], [1.735, 3.892, 5.704], [0.318, 4.396, 7.85], [6.469, 2.83, 9.126], [6.294, 5.914, 7.533], [5.119, 1.916, 11.788], [1.715, 3.964, 10.026], [0.259, 4.372, 6.223], [9.318, 0.576, 5.442], [0.476, 6.779, 12.242], [5.131, 6.697, 5.437], [0.541, 8.447, 12.071], [0.764, 4.978, 9.308], [0.756, 1.813, 12.204], [8.843, 1.992, 6.102], [10.344, 5.91, 5.82], [7.461, 5.685, 8.635], [9.013, 8.357, 6.082], [1.593, 8.544, 7.806], [6.336, 9.612, 10.964], [6.5, 4.325, 5.482], [5.81, 9.093, 9.548], [9.713, 9.017, 12.812], [5.953, 2.95, 6.083], [1.688, 7.994, 9.346], [5.892, 5.734, 12.406], [3.918, 0.04, 8.669], [9.93, 5.297, 10.243], [9.886, 5.642, 11.829], [4.304, 8.977, 8.957], [9.634, 3.344, 5.612], [9.035, 6.769, 6.284], [1.346, 0.962, 8.475], [5.326, 5.87, 13.963], [0.956, 0.204, 15.384], [6.416, 5.857, 5.903], [0.675, 8.656, 10.444], [2.049, 9.017, 6.324], [7.369, 1.512, 9.427], [10.226, 0.905, 8.505], [7.002, 6.429, 9.994], [4.352, 7.884, 7.775], [3.193, 3.701, 6.432], [1.493, 6.424, 9.156], [6.952, 6.612, 11.591], [0.735, 9.336, 5.466], [3.168, 8.387, 9.946], [5.966, 2.502, 12.983], [9.304, 1.963, 7.671], [9.939, 2.608, 12.614], [8.743, 6.346, 7.857], [9.842, 10.011, 7.779], [10.132, 4.258, 12.668], [4.4, 3.028, 5.519], [7.83, 10.242, 11.193], [3.531, 5.275, 6.913], [5.401, 2.758, 10.355], [5.851, 7.375, 14.448], [7.236, 1.981, 5.767], [2.794, 10.474, 6.431], [9.833, 9.723, 6.178], [7.792, 6.409, 5.329], [8.399, 1.158, 10.61], [8.627, 2.364, 11.638], [3.943, 6.858, 6.539], [9.86, 0.856, 10.036], [7.516, 4.09, 8.952], [1.694, 9.031, 13.059], [2.828, 7.73, 5.726], [3.059, 2.506, 7.554], [2.815, 0.906, 7.784], [5.399, 0.248, 11.595], [0.786, 8.506, 17.08], [9.394, 2.01, 14.017], [0.539, 5.835, 18.268], [2.064, 7.96, 19.664], [0.209, 5.304, 22.937], [3.738, 5.556, 13.866], [6.974, 7.186, 16.169], [9.952, 5.302, 16.566], [1.96, 7.968, 21.832], [7.208, 5.305, 22.937], [1.821, 2.815, 14.563], [8.628, 7.935, 15.105], [7.21, 6.557, 21.353], [1.817, 0.44, 18.525], [8.958, 7.968, 21.835], [5.334, 2.458, 19.704], [7.207, 3.833, 21.549], [5.456, 2.717, 21.839], [0.208, 9.083, 21.549], [8.957, 4.157, 23.364], [7.21, 0.052, 22.943], [7.206, 1.306, 21.361], [7.081, 0.423, 14.798], [0.209, 0.051, 22.943], [5.463, 9.405, 23.364], [1.958, 4.155, 23.366], [2.099, 4.273, 18.282], [1.796, 2.75, 19.666], [7.211, 9.086, 21.546], [6.42, 2.468, 16.857], [7.146, 6.322, 19.2], [6.931, 8.809, 17.146], [5.453, 1.349, 23.315], [5.678, 7.774, 19.729], [1.957, 6.597, 23.304], [0.251, 7.851, 18.884], [5.458, 6.6, 23.307], [3.707, 5.304, 22.935], [0.085, 2.159, 15.707], [3.705, 3.831, 21.547], [8.956, 9.403, 23.367], [8.96, 1.347, 23.315], [2.605, 9.834, 16.981], [6.91, 4.433, 18.823], [2.2, 4.781, 14.875], [1.956, 1.345, 23.318], [0.015, 1.097, 19.183], [5.456, 4.159, 23.361], [3.556, 1.512, 19.206], [3.637, 5.304, 18.947], [5.714, 6.437, 17.628], [1.956, 2.714, 21.842], [0.208, 6.556, 21.352], [3.709, 6.557, 21.352], [1.961, 9.402, 23.362], [9.855, 1.546, 17.375], [8.961, 6.598, 23.309], [8.75, 7.589, 19.597], [4.223, 0.004, 18.138], [0.208, 1.304, 21.36], [3.477, 2.823, 17.724], [3.137, 5.01, 16.491], [8.956, 2.716, 21.841], [3.909, 7.24, 18.926], [3.705, 1.306, 21.36], [5.461, 7.968, 21.833], [9.04, 2.501, 19.732], [3.711, 0.052, 22.942], [3.713, 9.084, 21.548], [9.814, 9.776, 19.1], [7.2, 2.351, 18.951], [0.208, 3.831, 21.55], [2.073, 2.495, 11.024], [6.566, 8.23, 11.854], [8.354, 6.245, 17.354], [7.859, 9.349, 18.929], [3.704, 0.039, 15.449], [0.256, 8.444, 14.962], [5.881, 0.209, 16.668], [7.239, 2.697, 14.759], [9.025, 3.768, 15.751], [3.527, 1.854, 12.045], [5.149, 4.292, 17.284], [3.473, 8.095, 17.231], [2.429, 0.689, 13.78], [6.064, 4.891, 15.075], [7.71, 9.258, 13.672], [8.424, 6.288, 12.18], [0.867, 3.804, 16.702], [7.078, 0.494, 18.503], [0.64, 6.118, 15.15]]}, "run_times": ["melt and quench of 2 cells with the learned potential PET-MAD, 64 runs (163 atoms): 2,088 to 6,359 s each on 4 vCPUs (AMD EPYC, Intel Xeon).", "r²SCAN relaxation, 127 runs (163 atoms): 118 to 863 s each on 16 vCPUs (AMD EPYC, Intel Xeon).", "HSE06 single point, 4 runs (163 atoms): 732 to 803 s each on 16 vCPUs (AMD EPYC, Intel Xeon)."]}